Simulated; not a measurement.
{"formula": "CaYCuSe3", "space_group": "P2_1/m", "property": "spin–orbit splittings at the band edges", "method": {"name": "r²SCAN with spin–orbit coupling", "program": "dft", "known_error": "In our tests on 11 semiconductors with no atom heavier than tellurium, r²SCAN's split-off energies were typically 5% under the measured ones (in Carrier and Wei, arXiv:cond-mat/0403409), while its gaps are usually too narrow, and its spin splittings have had only one test against measurement (Sakano et al., arXiv:1205.3005)."}, "notes": ["The bands, and so the gap, were made self-consistent with spin–orbit coupling, with no atom moved.", "The crystal has an inversion, which with time reversal keeps every level twofold, so no band's spins are split.", "Coordinates of k are in the reciprocal axes of the conventional cell.", "The remaining notes are on the crystal's structure and ground state.", "r²SCAN puts Cu's and Ag's filled d levels too high, so such a compound's gap is typically 0.6 to 1.1 eV too narrow, and can close."], "caution": "The crystal's structure or ground state is in some doubt; see the notes after the results.", "structure": {"cell": {"a": 8.256, "b": 3.987, "c": 8.957, "beta": 102.48}, "sites": [["Ca", "2e", 0.1859, 0.25, 0.2442], ["Y", "2e", 0.6741, 0.25, 0.1715], ["Cu", "2e", 0.0792, 0.25, 0.5801], ["Se", "2e", 0.0904, 0.25, 0.8587], ["Se", "2e", 0.5759, 0.25, 0.8383], ["Se", "2e", 0.7695, 0.25, 0.4923]], "relaxed_in": "r²SCAN", "starting_structure": "a calculated one from the Alexandria database"}, "values": {"r²SCAN_gap_without_the_coupling_eV": 0.82, "r²SCAN_gap_with_the_coupling_eV": 0.81, "valence_top_at": "Γ", "conduction_bottom_at": "zone-boundary point k = (0, 0, 0.5)", "valence_spin_splitting_meV": 0, "valence_spin_splitting_coefficient_α_eV_Å": 0, "conduction_spin_splitting_meV": 0, "conduction_spin_splitting_coefficient_α_eV_Å": 0}, "ground_state": {"method": "r²SCAN", "program": "dft", "energy_above_hull_meV_per_atom": 6, "magnetic_order": "none"}, "notes_on_the_results": {"notes": ["Without the coupling, neither edge is a threefold level that lies clear of the other bands, so no split-off energy is given.", "The remaining notes are on the crystal's structure and ground state.", "The crystal lies 6 meV per atom above another structure of this formula, one from OQMD in space group Pnma."]}, "run_times": {"this_property": ["r²SCAN+SOC single point with band energies (12 atoms, 60 k-points, with a search for the band edges over many further k-points): 24 s on 16 vCPUs (AMD EPYC)."]}}